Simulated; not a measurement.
{"series": "A free film of a compound in the phase cubic (Fm-3m) with (111) faces, 8 layers of cations thick, at its crystal's own lattice, bare", "what_changes": "the compound", "about": "These values are gathered from the members' own records, and the series may have further members that aren't given here. A pair of members is compared in the methods that have both. The methods disagree on it if two put it in opposite orders, each by more than any stated margin, and it's otherwise too close to tell if one is within that margin. Signs are counted likewise. A percentage is null where the mean size is within the margin. Agreement between methods doesn't show that they're right.", "quantities": [{"quantity": "the mean surface energy of its two faces, in J/m²", "methods_and_checks": ["Single points, in VASP unless another code is named, on r²SCAN+rVV10 structures that the learned potential PET-MAD searched, at 0 K with static nuclei. One-shot HSE06 is HSE06's energy and levels on r²SCAN+rVV10's orbitals, without self-consistency. r²SCAN+rVV10's bare surface energies, as means over Wulff shapes, against 17 measured on oxides, nearly all by calorimetry on powders: 28% off on average (our mark is 25%), and 7 are too large in size; the changes between them are 79% off (mark 50%), and 37 of 49 go the right way. This missed our marks. The measurements disagree too: monoclinic ZrO2 has 3.45 J/m² by its heat of solution (Radha et al., 2009), and 1.93 by that of adsorbing water (Drazin and Castro, 2015). r²SCAN+rVV10's shifts of the outer atoms, against 18 from diffraction on TiO2, Al2O3, MgO and ZnO: 64% off on average (our mark is 40%), and 12 are too large in size; 16 of 18 have the right sign. This missed our marks. A search with twice the effort, from another seed, found a lower form, by over 0.02 J/m², in 0 of 40 bare films that keep their phase. The largest gain was 0.00 J/m², or 0% of their mean surface energy. The records give the forms so found, but a film with no such start may have missed as much."], "members": [{"member": "HfO2", "note": "It keeps its phase only while its symmetry is held.", "r²SCAN+rVV10": 1.342, "r²SCAN": 1.083, "PBEsol": 1.04, "LDA": 1.303, "one-shot HSE06": 0.977}, {"member": "ZrO2", "note": "It keeps its phase only while its symmetry is held.", "r²SCAN+rVV10": 1.271, "r²SCAN": 1.034, "PBEsol": 1.019, "LDA": 1.264, "one-shot HSE06": 0.959}], "agreement": {"margin": 0.02, "all methods": {"on_each_member's_sign": {"agree": 2, "disagree": 0}, "on_each_pair's_order": {"agree": 0, "disagree": 0, "too_close_to_tell": 1}}, "r²SCAN against r²SCAN+rVV10": {"on_each_member's_sign": {"agree": 2, "disagree": 0}, "on_each_pair's_order": {"agree": 1, "disagree": 0}, "mean_difference": -0.248, "mean_absolute_difference_as_percent_of_the_mean_size": 19.0, "mean_absolute_difference_in_changes_between_members_as_percent_of_their_mean_size": 31.0}, "PBEsol against r²SCAN+rVV10": {"on_each_member's_sign": {"agree": 2, "disagree": 0}, "on_each_pair's_order": {"agree": 1, "disagree": 0}, "mean_difference": -0.277, "mean_absolute_difference_as_percent_of_the_mean_size": 21.2, "mean_absolute_difference_in_changes_between_members_as_percent_of_their_mean_size": 70.4}, "LDA against r²SCAN+rVV10": {"on_each_member's_sign": {"agree": 2, "disagree": 0}, "on_each_pair's_order": {"agree": 1, "disagree": 0}, "mean_difference": -0.023, "mean_absolute_difference_as_percent_of_the_mean_size": 1.8, "mean_absolute_difference_in_changes_between_members_as_percent_of_their_mean_size": 45.1}, "one-shot HSE06 against r²SCAN+rVV10": {"on_each_member's_sign": {"agree": 2, "disagree": 0}, "on_each_pair's_order": {"agree": 0, "disagree": 0, "too_close_to_tell": 1}, "mean_difference": -0.339, "mean_absolute_difference_as_percent_of_the_mean_size": 25.9, "mean_absolute_difference_in_changes_between_members_as_percent_of_their_mean_size": 74.6}}}, {"quantity": "the film's energy over the compound's usual crystal, in meV per cation", "methods_and_checks": ["Single points, in VASP unless another code is named, on r²SCAN+rVV10 structures that the learned potential PET-MAD searched, at 0 K with static nuclei. One-shot HSE06 is HSE06's energy and levels on r²SCAN+rVV10's orbitals, without self-consistency. r²SCAN+rVV10's bare surface energies, as means over Wulff shapes, against 17 measured on oxides, nearly all by calorimetry on powders: 28% off on average (our mark is 25%), and 7 are too large in size; the changes between them are 79% off (mark 50%), and 37 of 49 go the right way. This missed our marks. The measurements disagree too: monoclinic ZrO2 has 3.45 J/m² by its heat of solution (Radha et al., 2009), and 1.93 by that of adsorbing water (Drazin and Castro, 2015). r²SCAN+rVV10's shifts of the outer atoms, against 18 from diffraction on TiO2, Al2O3, MgO and ZnO: 64% off on average (our mark is 40%), and 12 are too large in size; 16 of 18 have the right sign. This missed our marks. A search with twice the effort, from another seed, found a lower form, by over 0.02 J/m², in 0 of 40 bare films that keep their phase. The largest gain was 0.00 J/m², or 0% of their mean surface energy. The records give the forms so found, but a film with no such start may have missed as much."], "members": [{"member": "HfO2", "note": "It keeps its phase only while its symmetry is held.", "r²SCAN+rVV10": 433.5, "r²SCAN": 419.1, "PBEsol": 382.0, "LDA": 389.6, "one-shot HSE06": 405.7}, {"member": "ZrO2", "note": "It keeps its phase only while its symmetry is held.", "r²SCAN+rVV10": 359.8, "r²SCAN": 347.9, "PBEsol": 321.0, "LDA": 315.3, "one-shot HSE06": 341.6}], "agreement": {"margin": 3.0, "all methods": {"on_each_member's_sign": {"agree": 2, "disagree": 0}, "on_each_pair's_order": {"agree": 1, "disagree": 0}}, "r²SCAN against r²SCAN+rVV10": {"on_each_member's_sign": {"agree": 2, "disagree": 0}, "on_each_pair's_order": {"agree": 1, "disagree": 0}, "mean_difference": -13.2, "mean_absolute_difference_as_percent_of_the_mean_size": 3.3, "mean_absolute_difference_in_changes_between_members_as_percent_of_their_mean_size": 3.4}, "PBEsol against r²SCAN+rVV10": {"on_each_member's_sign": {"agree": 2, "disagree": 0}, "on_each_pair's_order": {"agree": 1, "disagree": 0}, "mean_difference": -45.2, "mean_absolute_difference_as_percent_of_the_mean_size": 11.4, "mean_absolute_difference_in_changes_between_members_as_percent_of_their_mean_size": 17.2}, "LDA against r²SCAN+rVV10": {"on_each_member's_sign": {"agree": 2, "disagree": 0}, "on_each_pair's_order": {"agree": 1, "disagree": 0}, "mean_difference": -44.2, "mean_absolute_difference_as_percent_of_the_mean_size": 11.1, "mean_absolute_difference_in_changes_between_members_as_percent_of_their_mean_size": 0.8}, "one-shot HSE06 against r²SCAN+rVV10": {"on_each_member's_sign": {"agree": 2, "disagree": 0}, "on_each_pair's_order": {"agree": 1, "disagree": 0}, "mean_difference": -23.0, "mean_absolute_difference_as_percent_of_the_mean_size": 5.8, "mean_absolute_difference_in_changes_between_members_as_percent_of_their_mean_size": 13.0}}}, {"quantity": "the film's gap, in eV", "methods_and_checks": ["Single points, in VASP unless another code is named, on r²SCAN+rVV10 structures that the learned potential PET-MAD searched, at 0 K with static nuclei. One-shot HSE06 is HSE06's energy and levels on r²SCAN+rVV10's orbitals, without self-consistency. The crystals' ionisation energies in HSE06, one-shot or self-consistent, against 9 from photoemission on oxides and GaN: 7% off on average (our mark is 10%), and 3 are too large in size; the changes between them are 71% off (mark 50%), and 24 of 27 go the right way. This missed our marks. A search with twice the effort, from another seed, found a lower form, by over 0.02 J/m², in 0 of 40 bare films that keep their phase. The largest gain was 0.00 J/m², or 0% of their mean surface energy. The records give the forms so found, but a film with no such start may have missed as much. One-shot gaps are wider than self-consistent ones by 10% in TiO2, 32% in CeO2, and within 5% of them in our other compounds that had both."], "members": [{"member": "HfO2", "note": "It keeps its phase only while its symmetry is held.", "r²SCAN+rVV10": 4.38, "one-shot HSE06": 5.55}, {"member": "ZrO2", "note": "It keeps its phase only while its symmetry is held.", "r²SCAN+rVV10": 3.97, "one-shot HSE06": 5.16}], "agreement": {"margin": 0.05, "one-shot HSE06 against r²SCAN+rVV10": {"on_each_member's_sign": {"agree": 2, "disagree": 0}, "on_each_pair's_order": {"agree": 1, "disagree": 0}, "mean_difference": 1.18, "mean_absolute_difference_as_percent_of_the_mean_size": 28.3, "mean_absolute_difference_in_changes_between_members_as_percent_of_their_mean_size": 4.9}}}, {"quantity": "the crystal's ionisation energy through the film's faces, as their mean, in eV", "methods_and_checks": ["Single points, in VASP unless another code is named, on r²SCAN+rVV10 structures that the learned potential PET-MAD searched, at 0 K with static nuclei. One-shot HSE06 is HSE06's energy and levels on r²SCAN+rVV10's orbitals, without self-consistency. The crystals' ionisation energies in HSE06, one-shot or self-consistent, against 9 from photoemission on oxides and GaN: 7% off on average (our mark is 10%), and 3 are too large in size; the changes between them are 71% off (mark 50%), and 24 of 27 go the right way. This missed our marks. A search with twice the effort, from another seed, found a lower form, by over 0.02 J/m², in 0 of 40 bare films that keep their phase. The largest gain was 0.00 J/m², or 0% of their mean surface energy. The records give the forms so found, but a film with no such start may have missed as much. One-shot gaps are wider than self-consistent ones by 10% in TiO2, 32% in CeO2, and within 5% of them in our other compounds that had both."], "members": [{"member": "HfO2", "note": "It keeps its phase only while its symmetry is held.", "r²SCAN+rVV10": 7.2, "one-shot HSE06": 7.9}, {"member": "ZrO2", "note": "It keeps its phase only while its symmetry is held.", "r²SCAN+rVV10": 7.18, "one-shot HSE06": 7.87}], "agreement": {"margin": 0.05, "one-shot HSE06 against r²SCAN+rVV10": {"on_each_member's_sign": {"agree": 2, "disagree": 0}, "on_each_pair's_order": {"agree": 0, "disagree": 0, "too_close_to_tell": 1}, "mean_difference": 0.695, "mean_absolute_difference_as_percent_of_the_mean_size": 9.7, "mean_absolute_difference_in_changes_between_members_as_percent_of_their_mean_size": null}}}, {"quantity": "the mean surface stress, in N/m", "methods_and_checks": ["Single points, in VASP unless another code is named, on r²SCAN+rVV10 structures that the learned potential PET-MAD searched, at 0 K with static nuclei. One-shot HSE06 is HSE06's energy and levels on r²SCAN+rVV10's orbitals, without self-consistency. It hasn't been checked against measurements. A search with twice the effort, from another seed, found a lower form, by over 0.02 J/m², in 0 of 40 bare films that keep their phase. The largest gain was 0.00 J/m², or 0% of their mean surface energy. The records give the forms so found, but a film with no such start may have missed as much."], "members": [{"member": "HfO2", "note": "It keeps its phase only while its symmetry is held.", "r²SCAN+rVV10": 6.42}, {"member": "ZrO2", "note": "It keeps its phase only while its symmetry is held.", "r²SCAN+rVV10": 5.49}]}]}